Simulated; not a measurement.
{"formula": "CdGa2Br2Cl2", "space_group": "C2/m", "property": "refractive index and optical absorption", "method": {"name": "r²SCAN+rVV10 by independent particles, moved to HSE06's gap, without excitons, local fields, phonons or spin–orbit coupling", "program": "dft", "known_error": "In our tests on 54 crystals with direct gaps over 1.2 eV, it missed the refractive index measured below the gap by 3% on average, while Abbe numbers were about a quarter too high, and absorption near the edge was often only half the measured."}, "notes": ["Local fields would lower the index and the absorption most for light polarised perpendicular to its layers. In our tests on four layered semiconductors, that index less the one within the layers was 0.2 to 0.6 too high, so a large birefringence may be half the real one, and a small one many times too small or of the wrong sign.", "The onsets share the error of HSE06's gap. In our tests on 31 oxides and halides of Zn, Cd, Ga, In, Ge, Sn or Sb, HSE06's gap was nearly always narrower than the measured one, by 0.55 eV on average.", "Coordinates of k are in the reciprocal axes of the conventional cell.", "The remaining notes are on the crystal's structure and ground state.", "The gap of a halide in r²SCAN+rVV10 is typically 25 to 35% too narrow, by our tests."], "structure": {"cell": {"a": 14.002, "b": 3.966, "c": 8.045, "beta": 119.95}, "sites": [["Cd", "2a", 0, 0, 0], ["Ga", "4i", 0.1344, 0, 0.5571], ["Br", "4i", 0.4514, 0, 0.1849], ["Cl", "4i", 0.2069, 0, 0.2904]], "relaxed_in": "r²SCAN+rVV10", "starting_structure": "a calculated one from the Alexandria database"}, "values": {"refractive_index_at_long_wavelengths": 2.16, "electronic_permittivity": 4.68, "refractive_index_at_589_nm": 2.27, "refractive_index_at_589_nm_by_polarisation": {"nearly perpendicular to the ab plane": 2.22, "along b": 2.28, "at 5° from a": 2.33}, "birefringence_at_long_wavelengths": 0.082, "birefringence_at_589_nm": 0.106, "abbe_number": 14, "onset_of_direct_absorption_at_1_per_μm_eV": 3.54, "onset_above_band_gap_eV": 0.26, "onset_of_direct_absorption_at_10_per_μm_eV": 3.84, "direct_absorption_at_589_nm_per_μm": 0, "efficiency_of_an_ideal_solar_cell_0.5_μm_thick_by_direct_absorption_percent": 1.3}, "ground_state": {"method": "r²SCAN+rVV10", "program": "dft", "energy_above_hull_meV_per_atom": 115, "magnetic_order": "none"}, "notes_on_the_results": {"notes": ["Every transition is moved up by 0.49 eV, which makes the least direct gap 3.35 eV, as in HSE06. The band gap in HSE06 is 3.29 eV, and without phonons nothing is absorbed between the two.", "The transition across r²SCAN+rVV10's least direct gap, at a point near k = (0, 0.32, 0), is weak: its Kane energy 2|p|²/m is 0.24 eV, as a mean over polarisations. The first transition at that point whose mean Kane energy is 1 eV or more lies 0.65 eV higher.", "Some polarisation reaches 1 per μm at 3.44 eV, and at 3.66 eV all of them do, a spread of 0.22 eV. The first polarisation lies at 7° from a and the last nearly perpendicular to the ab plane, 86° apart.", "Up to 10 eV, the mean ε₂, smoothed by 0.1 eV, has peaks of 7.7 at 5.4 eV and 7.0 at 6.5 eV."]}, "run_times": {"this_property": ["HSE06 single point with band energies (7 atoms, 54 k-points, bands at 10 k-points): 18 s on 16 vCPUs (Intel Xeon).", "r²SCAN+rVV10 single point with independent-particle optics (7 atoms, 96 k-points, 48-point k-mesh for the optics, 73 bands, k·p interpolation between the k-points): 42 s on 4 vCPUs (Intel Xeon).", "r²SCAN+rVV10 single point with independent-particle optics (7 atoms, 96 k-points, 1 k-point for the optics, 16 empty bands): 27 s on 4 vCPUs (Intel Xeon).", "Together these used 9.4 vCPU-minutes."]}}